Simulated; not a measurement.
{"formula": "Dy2W3O12", "space_group": "C2/c", "property": "phonon spectrum", "method": {"name": "harmonic phonons by finite displacements in r²SCAN", "program": "Our DFT code for the forces and phonopy 4.13 for the interpolation, with our own scripts for the force constants and sums", "known_error": "In our tests of r²SCAN on insulators without moments, the highest optical frequency at Γ, without any longitudinal shift, was typically 1.3% from the measured one (91 crystals) and the entropy at 298 K 1.2% (62), with nine in ten within about 6 and 4%, but one soft polar mode was 30% too low."}, "notes": ["The force constants are from frozen waves at 6 distinct wavevectors, on a superlattice that is at least 13 Å across.", "The LO–TO splitting is from Born charges and ε∞ found by perturbation theory in our DFT code with r²SCAN.", "The optical frequencies at Γ are without the shift of the longitudinal modes.", "The sums over the modes are given whether or not the crystal survives to each temperature, and leave out anharmonicity and thermal expansion.", "The sums also lack the part of the 4f electrons that are held in the core.", "An instability between the calculated wavevectors could be missed, as could a weak one to a uniform strain.", "The Debye temperature is that of a Debye spectrum with the same mean frequency, and can lie far from the usual one, which rests on the sound waves.", "The dispersion's lines are in the reciprocal axes of the conventional cell, and run from Γ up to the wave that doubles the primitive cell. A point with * is interpolated, which is least sure for the lowest branches, and can make a real mode imaginary. At ζ = 0 the longitudinal modes have their shift for that direction. Only the lowest and the highest modes are listed, and … stands for the rest.", "Wavevectors q are in the reciprocal axes of the conventional cell. After ≡ comes the shortest equivalent one.", "Our tests of these vibrations against measurement had no crystal with a partly filled 4f shell in the core.", "The values leave out spin–orbit coupling.", "The remaining notes are on the crystal's structure and ground state.", "Dy is calculated as trivalent, with its 4f electrons held in the core, so their moment and levels are left out. Its PAW file is pslibrary's, regenerated with an added f projector that was set by agreement with VASP.", "The gap in r²SCAN is usually too narrow, but the 4f levels that are left out, above all Pr's and Tb's, can really lie inside a wide gap, and make the real one narrower still.", "The ground state's values with spin–orbit coupling are our DFT code's without it, plus the changes that VASP finds in r²SCAN, since our DFT code can't add it with our PAW files that hold 4f electrons in the core."], "values": {"has_imaginary_modes": false, "highest_frequency_cm-1": 975, "optical_frequencies_at_gamma_cm-1": [41, 58, 71, 77, 81, 83, 84, 87, 98, 101, 106, 110, 118, 120, 123, 129, 129, 131, 137, 143, 149, 156, 159, 161, 161, 168, 172, 178, 182, 188, 188, 204, 208, 220, 226, 230, 232, 235, 248, 259, 272, 275, 276, 276, 279, 296, 301, 301, 313, 326, 331, 336, 352, 352, 352, 361, 364, 371, 380, 385, 391, 394, 404, 404, 412, 415, 415, 422, 422, 424, 433, 470, 486, 539, 541, 662, 663, 737, 738, 740, 743, 757, 758, 766, 786, 799, 812, 826, 832, 851, 867, 881, 909, 934, 939, 941, 943, 952, 957], "highest_longitudinal_frequency_at_gamma_cm-1": 975, "frequencies_at_zone_boundary_cm-1": {"q = (0, 0, 1/2)": [28, 28, 35, 35, 62, 62, 79, 79, 82, 82, 92, 92, 100, 100, 109, 109, 120, 120, 133, 133, 136, 136, 147, 147, 161, 161, 164, 164, 170, 170, 181, 181, 195, 195, 213, 213, 221, 221, 235, 235, 244, 244, 253, 253, 272, 272, 286, 286, 294, 294, 315, 315, 331, 331, 346, 346, 357, 357, 363, 363, 373, 373, 394, 394, 402, 402, 415, 415, 415, 415, 419, 419, 428, 428, 482, 482, 541, 541, 663, 663, 739, 739, 746, 746, 757, 757, 786, 786, 808, 808, 842, 842, 870, 870, 913, 913, 936, 936, 944, 944, 955, 955], "q = (1/2, 1/2, 1/2)": [37, 58, 64, 65, 66, 71, 76, 77, 82, 83, 89, 91, 98, 100, 113, 115, 120, 122, 123, 130, 136, 136, 144, 145, 149, 152, 158, 164, 168, 171, 180, 189, 190, 196, 206, 211, 217, 218, 226, 236, 246, 256, 259, 262, 265, 268, 276, 289, 295, 299, 306, 315, 320, 332, 341, 353, 356, 358, 365, 373, 374, 393, 394, 401, 401, 406, 408, 413, 413, 415, 429, 430, 435, 439, 455, 456, 538, 539, 701, 713, 717, 720, 738, 738, 748, 772, 779, 800, 809, 813, 830, 836, 846, 887, 887, 901, 932, 942, 949, 954, 955, 960], "q = (1/2, 1/2, 0)": [42, 52, 53, 62, 70, 72, 76, 77, 82, 83, 86, 95, 100, 107, 110, 118, 120, 121, 126, 128, 133, 139, 143, 145, 147, 154, 154, 161, 163, 172, 178, 190, 192, 193, 202, 218, 221, 222, 225, 242, 247, 251, 252, 266, 268, 268, 276, 286, 295, 299, 308, 312, 319, 335, 341, 352, 358, 360, 368, 370, 376, 387, 390, 391, 400, 407, 410, 413, 416, 418, 429, 430, 437, 441, 453, 456, 538, 539, 695, 712, 723, 727, 738, 748, 751, 763, 770, 790, 808, 822, 835, 843, 854, 863, 898, 900, 932, 942, 949, 953, 958, 958], "q = (1, 0, 0) ≡ (0, 1, 0)": [43, 53, 54, 64, 66, 73, 74, 80, 83, 83, 85, 94, 101, 103, 107, 107, 111, 116, 118, 119, 132, 136, 141, 145, 147, 151, 157, 163, 167, 168, 170, 188, 190, 193, 206, 206, 211, 218, 226, 229, 230, 246, 251, 257, 275, 279, 282, 300, 301, 306, 321, 321, 324, 345, 345, 350, 365, 366, 368, 369, 380, 385, 395, 397, 397, 398, 404, 405, 418, 421, 423, 432, 433, 436, 466, 484, 539, 540, 663, 664, 736, 738, 740, 743, 753, 757, 774, 804, 806, 814, 834, 849, 861, 861, 884, 884, 936, 936, 950, 956, 966, 970], "q = (1, 0, 1/2) ≡ (0, 1, 1/2)": [46, 46, 63, 63, 67, 67, 77, 77, 86, 86, 95, 95, 102, 102, 106, 106, 114, 114, 116, 116, 133, 133, 138, 138, 150, 150, 163, 163, 167, 167, 172, 172, 201, 201, 206, 206, 219, 219, 219, 219, 243, 243, 252, 252, 284, 284, 290, 290, 303, 303, 316, 316, 329, 329, 351, 351, 358, 358, 377, 377, 385, 385, 392, 392, 400, 400, 410, 410, 414, 414, 426, 426, 434, 434, 474, 474, 540, 540, 664, 664, 738, 738, 746, 746, 754, 754, 773, 773, 824, 824, 838, 838, 863, 863, 883, 883, 936, 936, 954, 954, 967, 967]}, "dispersion_cm-1": {"(ζ, 0, 0)": {"ζ = 0": [0, 0, 0, 41, 58, 71, 77, 81, 83, 84, 87, 98, 102, 106, 110, 118, 120, "…", 939, 943, 944, 952, 957], "ζ = 1/2*": [39, 39, 61, 64, 66, 70, 71, 75, 81, 86, 91, 98, 104, 104, 108, "…", 937, 949, 950, 958, 959], "ζ = 1": [43, 53, 54, 64, 66, 73, 74, 80, 83, 83, 85, 94, 101, 103, 107, "…", 936, 950, 956, 966, 970]}, "(0, ζ, 0)": {"ζ = 0": [0, 0, 0, 42, 58, 71, 77, 81, 83, 84, 87, 99, 101, 106, 110, 118, 120, "…", 939, 941, 949, 957, 975], "ζ = 1/2*": [29, 36, 43, 61, 65, 68, 72, 72, 84, 84, 89, 94, 96, 104, 110, "…", 937, 950, 950, 961, 973], "ζ = 1": [43, 53, 54, 64, 66, 73, 74, 80, 83, 83, 85, 94, 101, 103, 107, "…", 936, 950, 956, 966, 970]}, "(0, 0, ζ)": {"ζ = 0": [0, 0, 0, 41, 58, 71, 77, 81, 83, 84, 88, 98, 101, 106, 110, 118, 120, "…", 939, 943, 944, 952, 957], "ζ = 1/4*": [15, 17, 34, 38, 50, 72, 78, 78, 83, 85, 88, 95, 100, 106, 109, "…", 938, 943, 944, 953, 957], "ζ = 1/2": [28, 28, 35, 35, 62, 62, 79, 79, 82, 82, 92, 92, 100, 100, 109, 109, 120, 120, 133, 133, 136, 136, 147, 147, 161, 161, 164, 164, 170, 170, "…", 870, 870, 913, 913, 936, 936, 944, 944, 955, 955]}}, "density_of_states": {"bin_width_cm-1": 50, "percent_of_modes": [2, 10, 11, 9, 8, 8, 6, 9, 9, 2, 2, 0, 0, 2, 5, 4, 4, 3, 3, 3]}, "mean_frequency_cm-1": 384, "mean_frequency_by_element_cm-1": {"Dy": 133, "W": 197, "O": 472}, "debye_temperature_of_the_mean_frequency_K": 736, "widest_gap_cm-1": 120, "branch_groups": [{"branches": 74, "range_cm-1": [0, 445], "kinetic_energy_percent": {"O": 62, "W": 22, "Dy": 16}}, {"branches": 2, "range_cm-1": [452, 502], "kinetic_energy_percent": {"O": 95}}, {"branches": 2, "range_cm-1": [537, 542], "kinetic_energy_percent": {"O": 100}}, {"branches": 18, "range_cm-1": [662, 921], "kinetic_energy_percent": {"O": 91}}, {"branches": 6, "range_cm-1": [932, 975], "kinetic_energy_percent": {"O": 97}}], "zero_point_energy_meV_per_atom": 71.4, "vibrational_free_energy_meV_per_atom": {"50 K": 71, "100 K": 69, "200 K": 58, "298 K": 40, "600 K": -51, "1000 K": -226}, "vibrational_entropy_J_per_K_mol_atoms": {"50 K": 2.1, "100 K": 6.4, "200 K": 14.6, "298 K": 21.2, "600 K": 35.8, "1000 K": 47.7}, "isochoric_heat_capacity_J_per_K_mol_atoms": {"50 K": 3.9, "100 K": 8.8, "200 K": 15.0, "298 K": 18.4, "600 K": 22.6, "1000 K": 24.0}, "isochoric_specific_heat_at_298_K_J_per_g_K": 0.293, "mean_on_site_force_constant_N_per_m": {"Dy": 205, "W": 933, "O": 275}, "rms_displacement_along_one_axis_at_298_K_Å": {"Dy": 0.071, "W": 0.076, "O": 0.098}, "rms_displacement_along_one_axis_at_0_K_Å": {"Dy": 0.031, "W": 0.03, "O": 0.058}, "rms_displacement_by_axis_at_298_K_Å": {"Dy": {"a": 0.071, "b": 0.072, "c": 0.07}, "W": {"a": 0.072, "b": 0.079, "c": 0.08}, "O": {"a": 0.098, "b": 0.097, "c": 0.098}}}, "measured": ["Measured: standard entropy 389 J/(mol K) (298 K).", "Measured: standard entropy 389 J/(mol K), or 22.9 J/(K·mol of atoms) (298 K)."], "structure": {"cell": {"a": 7.581, "b": 11.285, "c": 11.287, "beta": 109.21}, "sites": [["Dy", "8f", 0.1658, 0.1232, 0.0922], ["W", "4e", 0, 0.8684, 0.25], ["W", "8f", 0.1467, 0.3913, 0.5534], ["O", "8f", 0.0527, 0.2817, 0.441], ["O", "8f", 0.0613, 0.4625, 0.9217], ["O", "8f", 0.1339, 0.048, 0.458], ["O", "8f", 0.1296, 0.2086, 0.8931], ["O", "8f", 0.1692, 0.0404, 0.7203], ["O", "8f", 0.2239, 0.3172, 0.7017]], "relaxed_in": "r²SCAN", "starting_structure": "a calculated one from the Materials Project"}, "ground_state": {"method": "r²SCAN", "program": "our DFT code", "energy_above_hull_meV_per_atom": 0, "magnetic_order_without_4f_moments": "none"}, "notes_on_the_results": {"notes": ["The zone's boundary is listed only where a wave doubles the cell. The softest mode there has 54% of its kinetic energy on W, 29% on Dy and 17% on O, and moves the atoms mostly along a."]}, "run_times": {"this_property": ["Our DFT code, r²SCAN single point (34 atoms, 24 k-points): 45 s on 4 vCPUs (Intel Xeon).", "Our DFT code, r²SCAN single point, 232 runs: from 8 s (34 atoms, 24 k-points) to 71 s (68 atoms, 12 k-points) on 16 vCPUs, summing to 1.9 h.", "Our DFT code, r²SCAN DFPT permittivity and Born charges with their ground state (34 atoms, 24 k-points): 4.2 min on 16 vCPUs (Intel Xeon).", "phonopy, phonon spectrum and thermal properties from given force constants (34 atoms): 33 s on 4 vCPUs (Intel Xeon).", "phonopy, phonon density of states from given force constants (34 atoms): 8 s on 4 vCPUs (Intel Xeon).", "phonopy, phonon dispersion from given force constants (34 atoms): 2 s on 4 vCPUs (Intel Xeon).", "Together these used 32 vCPU-hours."]}}